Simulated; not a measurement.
{"formula": "Ag2Ga2TeSe3", "space_group": "C2", "property": "point defect", "of": {"defect": "Sr on Ag's site"}, "method": {"name": "r²SCAN+rVV10 supercell at one k-point, searched from several starting structures in PBEsol, corrected for its size, and set against HSE06's band edges", "program": "VASP 6.6.1, with our DFT code for the band edges and the permittivity, and pydefect 0.10.1 for the correction", "known_error": "Twenty donors' levels were 0.15 eV from measured ones on average, but the seven deeper than 0.1 eV were 0.4 off and the worst 1.4; formation energies were 0.5 eV off for Schottky and Frenkel pairs, nearly all in halides, and a like calculation of neutral oxygen vacancies was 0.8 eV off."}, "notes": ["Charges from +1 to −1 were calculated, in a supercell of 48 atoms whose images lie 11.1 Å apart. There, at one mean-value k-point, away from Γ, VASP relaxed eight defect structures with PBEsol, and then, with r²SCAN+rVV10, the best at each charge that the defect held. A relaxation stops, often at its first step in the second functional, once it is predicted to gain under 4 meV more in the first or 8 meV in the second, and that gain is counted. One that runs out of steps may have up to 50 meV left. The size correction (after Kumagai and Oba) uses a static permittivity of 10.8 to 11.1 by axis.", "Only the nearest neighbours are listed, so longer bonds may be left out.", "The remaining notes are on the crystal's structure and ground state.", "r²SCAN+rVV10 puts Cu's and Ag's filled d levels too high, so such a compound's gap is typically 0.6 to 1.1 eV too narrow, and can close."], "caution": "Some of these results are doubtful; see the notes after them.", "structure": {"cell": {"a": 12.629, "b": 6.01, "c": 6.144, "beta": 117.71}, "sites": [["Ag", "4c", 0.1343, 0, 0.8754], ["Ga", "4c", 0.1276, 0.4748, 0.3867], ["Te", "2a", 0, 0.7146, 0], ["Se", "2b", 0, 0.2561, 0.5], ["Se", "4c", 0.251, 0.2306, 0.286]], "relaxed_in": "r²SCAN+rVV10", "starting_structure": "a calculated one from the Materials Project"}, "values": {"host_band_gap_eV": 1.37, "stable_charges": [1, 0], "transition_levels": [{"charges": "+1/0", "above_valence_band_eV": 1.35, "below_conduction_band_eV": 0.01, "kind": "shallow donor"}], "formation_energy_with_fermi_level_at_valence_band_top_eV": {"+1": 0.71, "0": 2.06}, "formation_energy_with_fermi_level_in_mid_gap_eV": 1.39, "growth_for_these_energies": {"favours_the_defect": "most", "chemical_potentials_from_elements_at_0_K_eV": {"Sr": -4.46, "Ag": 0.0}, "in_equilibrium_with": ["the phases into which the crystal would decompose, in its place", "elemental Ag", "solid AgGaTe₂ from the Materials Project", "solid SrGa₂Se₄ from the Materials Project"]}}, "ground_state": {"method": "r²SCAN+rVV10", "program": "our DFT code", "energy_above_hull_meV_per_atom": 12, "magnetic_order": "none"}, "notes_on_the_results": {"notes": ["Aligned by the mean electrostatic potential, HSE06's valence-band top lies 0.32 eV below r²SCAN+rVV10's, and its conduction-band bottom 0.25 eV above r²SCAN+rVV10's, whose gap is 0.79 eV with the supercell's settings. These values leave out spin–orbit coupling, which narrows the ground state's gap by 0.07 eV. Unless it is said below, a deep level stays put while those edges move, so its depth changes by that edge's shift.", "The level (+1/0) is shallow: no deeper state of its electron was found by a search that began in PBEsol, and a hydrogen-like model with a calculated band mass of 0.11 free-electron masses binds it by roughly 0.013 eV.", "At a charge of +1, it has 3 Se at 2.89 to 2.94 Å, 2 Te at 3.24 to 3.63 Å and 1 Ag at 3.43 Å, where Ag had 3 Se at 2.64 Å and 1 Te at 2.76 Å, and lies 0.7 Å off the site.", "These energies put the crystal 12 meV per atom above its competing phases of other formulas, which is within the functional's error, so it is taken as level with them, which narrows the chemical potentials' range or fixes them.", "At a charge of −1 the extra electrons spread widely from each of the search's usual starting structures that settled in PBEsol, whose conduction band lies too low. So four distorted starting structures were relaxed again at a k-point where that band lies 0.34 eV higher. The lowest structure that kept those electrons localised gave no such state back at the usual k-point, with its atoms held. A DX centre isn't ruled out."]}, "run_times": {"this_property": ["Our DFT code, r²SCAN single point, 2 runs (8 atoms): 11 s (48 k-points) and 19 s (200 k-points) on 4 vCPUs.", "Our DFT code, r²SCAN single point with band energies, 3 runs (8 atoms): from 8 s (120 k-points, bands at 5 k-points) to 81 s (120 k-points, bands at 194 k-points) on 4 vCPUs, summing to 1.7 min.", "Our DFT code, HSE06 single point with band energies (8 atoms, 75 k-points, bands at 2 k-points): 1.7 min on 16 vCPUs (AMD EPYC).", "Our DFT code, r²SCAN DFPT Γ-point phonons, permittivity and Born charges with their ground state (8 atoms, 120 k-points, 7×7×7 k-mesh for the density and further k-points of its own for the field's response): 2.9 min on 16 vCPUs (AMD EPYC).", "pydefect, finite-size charge corrections, 11 runs: 2 s each on 4 vCPUs, summing to 22 s.", "Its runs, timed or not, include those on the perfect crystal, and any on an element, but not those behind its hull of competing phases."]}}